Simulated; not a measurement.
{"material": "amorphous SiO₂/largely crystalline HfO₂ with an oxide layer of 50% C and 50% Ca", "family": "dipole layers between amorphous silica and largely crystalline hafnia", "design": {"dopant": "C", "codopant": "Ca", "share": 50}, "added_cations_1e14_per_cm2": {"C": 3.63, "Ca": 3.63}, "method": "Learned potentials made this structure. NEP89 quenched the two films, and PET-MAD relaxed them, and then, with every mass set to 25 u, melted the middle of the stack at 5000 K, held it at 3200 K for 4.5 ps, cooled it to 1400 K in 9 ps and then to 100 K, and relaxed it. r²SCAN at 500 eV (PAW, Γ point, dipole correction) then relaxed it for up to 12 steps, towards 0.12 eV/Å. Atoms tagged 0 stayed where the potentials put them, and those tagged 2 moved as one body. The undoped stacks' and crystalline oxides' values were calculated beforehand in the DFT code, with the same PAW files. A threshold shift is the vacuum step of a blank, which is the same stack with a layer of HfO₂, less this stack's. In trials with C alone, no chain of bonds joined the silica to the hafnia in 12 of 16 cells. The shift of such a cell is that of two separate faces with the oxide between them, and not of a bonded gate stack. About half of the carbon was free CO₂.", "check_against_measurements": "This method missed its check: for six elements, differences between mean shifts were 0.32 V off, where 0.25 was allowed and predicting no change gives 0.44. That supports a large change's direction, and not its size. The other quantities are unchecked. No measured shift was compared for C. No measured shift was compared for Ca.", "limits": "There is no silicon channel, gate metal or fixed charge, and the layer was put at the interface by hand. The potentials have no explicit long-range electrostatics. PET-MAD's energies favour large dipoles more than r²SCAN's do, so it probably exaggerates differences between layers. The slab's free faces can set its gap. The melt's height is fixed by an assumed volume for each oxide, which the added thickness mostly repeats.", "note": "This is one small glass. Its step scatters from glass to glass by 0.6 to 1.2 V, depending on the layer, so only the mean of many is a prediction. A state's shares are as the DFT code divides it among the atoms, and another division would give other shares.", "zero_of_the_shifts": "The blank only adds HfO₂ to HfO₂, which should shift nothing, yet its vacuum step lies 0.26 ± 0.05 V from that of the stack with no layer, for an unknown cause. So the zero of these shifts is unsure by about that much, and those from the blank were mostly more negative than the measured ones.", "threshold_shift_of_all_cells_V": {"mean": -0.777, "standard_error": 0.092, "cells": 124, "mean_from_the_stack_with_no_layer": -0.517}, "r2SCAN": {"vacuum_step_hafnia_less_silica_eV": 0.647, "slab_gap_eV": 4.467, "highest_filled_state_shares": {"Si": 0.0, "O": 0.95, "Hf": 0.05, "C": 0.0, "Ca": 0.0}, "lowest_empty_state_shares": {"Si": 0.3, "O": 0.66, "Hf": 0.02, "C": 0.01, "Ca": 0.01}, "threshold_shift_V": -1.043, "largest_force_left_eV_per_angstrom": 0.119, "dopants": {"C": {"effective_coordination_number": 2.42, "oxygen_bond_angstrom": 1.217, "share_of_its_oxygens_on_Si": 0.2, "share_of_its_oxygens_on_Hf": 0.2}, "Ca": {"effective_coordination_number": 5.64, "oxygen_bond_angstrom": 2.375, "share_of_its_oxygens_on_Si": 0.43, "share_of_its_oxygens_on_Hf": 0.52}}, "Si_O_Si_bridges": 41, "oxygens_on_one_Si": 14, "O_O_bonds": 0}, "structure_from_the_learned_potentials": {"cell_angstrom": [10.5, 10.5, 30.0], "elements": "Si O O Si Si Si Si O O Si Si O Si O O O O O O Si O O Si O O O O Si O Si O Si O O O O O O Si O O O Si O Si O Si Si O Si O Si Si O O Si O O O O O O O Si O Si O O O O O O O O O O Hf O O O O O O Hf Hf O Hf Hf Hf Hf O Hf O O Hf Hf Hf O O O O O O Hf Hf O O O O O O O Hf O O Hf O O O O O Hf O Hf O O O O O O O Hf O Hf O Hf Hf O O O Hf O Hf Hf O C O O Ca O O O O C O Ca O C Ca O C Ca O O", "tags": "11100111110010101000110110011010100010101011100001110010100110110111010111121121121111111211121121112122112111212211122121112212122112112111221111111111111111111111", "positions_angstrom": [[7.675, 10.366, 12.056], [1.238, 3.365, 12.1], [4.721, 7.359, 11.22], [3.596, 3.694, 6.435], [5.059, 10.08, 8.255], [7.938, 5.098, 11.541], [0.637, 7.326, 19.189], [9.282, 10.172, 11.953], [8.804, 7.95, 13.831], [1.329, 4.905, 12.758], [6.963, 6.134, 8.023], [6.933, 4.547, 8.313], [10.474, 10.006, 10.876], [4.485, 0.013, 5.045], [2.702, 5.496, 13.243], [4.47, 0.942, 7.559], [2.812, 1.487, 12.89], [0.477, 1.61, 7.702], [4.698, 9.013, 7.108], [1.615, 8.083, 6.894], [3.044, 0.459, 15.208], [10.269, 6.18, 9.149], [4.222, 6.594, 6.388], [0.257, 4.833, 14.099], [8.361, 3.981, 10.412], [10.227, 4.294, 7.044], [6.672, 10.283, 8.422], [5.093, 8.987, 11.22], [1.743, 8.074, 14.812], [5.058, 1.201, 6.042], [9.283, 3.211, 15.228], [3.952, 9.093, 5.644], [9.875, 10.446, 9.46], [4.401, 7.62, 5.108], [2.312, 8.982, 5.685], [0.42, 6.954, 6.822], [8.495, 5.713, 15.452], [8.428, 6.353, 7.32], [3.11, 3.829, 9.362], [5.656, 6.439, 7.131], [0.23, 8.363, 10.802], [4.059, 3.789, 7.983], [2.017, 2.022, 11.567], [3.046, 2.539, 10.389], [7.412, 3.337, 9.258], [4.502, 2.638, 5.591], [7.608, 0.792, 7.523], [0.862, 3.185, 7.519], [8.03, 2.126, 8.394], [5.29, 6.034, 10.477], [1.13, 0.662, 11.169], [10.241, 6.774, 10.67], [9.959, 5.845, 7.561], [2.048, 3.235, 6.419], [8.707, 6.504, 11.221], [10.395, 0.1, 7.956], [6.394, 6.723, 9.435], [1.39, 3.783, 8.946], [3.802, 5.15, 5.787], [4.585, 9.639, 9.764], [4.414, 9.4, 12.602], [8.996, 0.065, 7.094], [1.995, 10.114, 18.089], [2.227, 1.582, 14.403], [0.916, 9.347, 7.695], [9.1, 4.629, 14.444], [6.094, 2.731, 10.112], [6.306, 5.252, 11.504], [6.688, 1.162, 6.207], [0.674, 5.883, 11.625], [2.917, 7.122, 7.303], [3.98, 5.089, 10.074], [3.821, 10.111, 21.049], [1.323, 3.611, 20.398], [6.712, 8.445, 20.852], [6.763, 0.295, 24.955], [7.509, 5.475, 17.282], [8.936, 4.383, 18.007], [8.693, 6.071, 23.315], [1.07, 8.42, 20.371], [3.986, 2.229, 17.725], [9.957, 4.031, 22.574], [7.313, 7.583, 17.264], [8.078, 1.165, 18.892], [3.131, 8.513, 19.741], [5.154, 9.993, 16.192], [0.466, 0.612, 18.815], [5.465, 8.334, 17.209], [0.239, 2.387, 21.643], [5.291, 5.871, 23.824], [9.302, 10.129, 19.977], [5.61, 2.461, 22.03], [0.647, 1.464, 14.704], [3.604, 9.463, 23.783], [5.726, 10.112, 20.322], [10.376, 6.001, 22.01], [7.63, 7.649, 22.609], [1.21, 0.738, 20.731], [4.468, 9.734, 18.637], [9.306, 0.654, 17.481], [6.676, 4.873, 24.799], [6.839, 2.433, 17.712], [0.396, 7.572, 23.079], [5.523, 9.914, 23.764], [3.617, 0.434, 17.142], [5.666, 4.92, 18.136], [7.437, 2.738, 22.865], [6.217, 6.192, 22.084], [3.99, 2.422, 20.783], [3.56, 7.521, 21.406], [2.015, 2.534, 22.7], [4.453, 7.134, 16.084], [2.768, 0.606, 22.527], [6.089, 7.942, 23.935], [6.241, 3.98, 20.604], [5.704, 5.924, 20.148], [3.842, 4.827, 19.858], [6.409, 0.327, 22.148], [4.649, 4.158, 22.802], [9.17, 7.655, 21.138], [3.537, 6.603, 24.327], [2.935, 4.119, 21.572], [9.944, 7.892, 18.299], [8.196, 8.216, 19.218], [8.572, 9.329, 23.226], [9.916, 0.863, 22.67], [4.714, 7.351, 18.947], [8.928, 2.458, 24.904], [0.207, 5.896, 19.878], [1.864, 5.697, 22.292], [4.484, 1.349, 23.351], [0.195, 4.047, 18.762], [1.215, 4.787, 17.195], [8.205, 0.987, 23.785], [0.833, 2.311, 17.691], [10.243, 9.416, 21.874], [8.33, 4.114, 24.0], [9.615, 2.292, 19.788], [6.734, 1.727, 15.6], [6.281, 1.542, 19.993], [2.487, 7.73, 23.082], [1.482, 9.661, 22.831], [5.109, 3.156, 19.097], [0.767, 3.339, 15.851], [5.481, 1.887, 12.084], [6.285, 1.956, 11.176], [2.543, 3.05, 15.06], [8.339, 4.561, 13.011], [5.181, 0.513, 14.032], [7.044, 9.859, 18.682], [6.672, 3.898, 16.032], [6.726, 9.259, 11.325], [7.419, 1.276, 11.137], [7.691, 7.662, 13.915], [7.523, 6.293, 19.367], [3.927, 7.253, 13.753], [10.432, 9.267, 15.614], [0.833, 8.668, 15.211], [8.922, 0.891, 15.113], [2.08, 7.224, 18.474], [6.743, 2.694, 16.387], [3.427, 5.682, 17.514], [6.558, 7.403, 13.962], [7.369, 0.055, 13.594]]}, "structure_after_r2SCAN": {"cell_angstrom": [10.5, 10.5, 30.0], "elements": "Si O O Si Si Si Si O O Si Si O Si O O O O O O Si O O Si O O O O Si O Si O Si O O O O O O Si O O O Si O Si O Si Si O Si O Si Si O O Si O O O O O O O Si O Si O O O O O O O O O O Hf O O O O O O Hf Hf O Hf Hf Hf Hf O Hf O O Hf Hf Hf O O O O O O Hf Hf O O O O O O O Hf O O Hf O O O O O Hf O Hf O O O O O O O Hf O Hf O Hf Hf O O O Hf O Hf Hf O C O O Ca O O O O C O Ca O C Ca O C Ca O O", "tags": "11100111110010101000110110011010100010101011100001110010100110110111010111121121121111111211121121112122112111212211122121112212122112112111221111111111111111111111", "positions_angstrom": [[7.605, 10.311, 12.0], [1.194, 3.346, 12.009], [4.66, 7.341, 11.16], [3.596, 3.694, 6.435], [5.059, 10.08, 8.255], [7.912, 5.099, 11.497], [0.416, 7.323, 18.984], [9.217, 10.136, 11.914], [8.627, 7.894, 13.656], [1.281, 4.862, 12.711], [6.963, 6.134, 8.023], [6.933, 4.547, 8.313], [10.428, 9.99, 10.86], [4.485, 0.013, 5.045], [2.665, 5.418, 13.194], [4.47, 0.942, 7.559], [2.778, 1.453, 12.804], [0.477, 1.61, 7.702], [4.698, 9.013, 7.108], [1.615, 8.083, 6.894], [2.786, 0.256, 15.057], [10.281, 6.172, 9.135], [4.222, 6.594, 6.388], [0.201, 4.786, 14.027], [8.356, 3.959, 10.398], [10.227, 4.294, 7.044], [6.672, 10.283, 8.422], [5.04, 8.962, 11.177], [1.51, 7.961, 14.601], [5.058, 1.201, 6.042], [9.181, 3.204, 15.161], [3.952, 9.093, 5.644], [9.837, 10.428, 9.439], [4.401, 7.62, 5.108], [2.312, 8.982, 5.685], [0.42, 6.954, 6.822], [8.45, 5.736, 15.381], [8.428, 6.353, 7.32], [3.102, 3.817, 9.354], [5.656, 6.439, 7.131], [0.21, 8.354, 10.778], [4.059, 3.789, 7.983], [1.979, 2.002, 11.502], [3.029, 2.5, 10.332], [7.403, 3.331, 9.249], [4.502, 2.638, 5.591], [7.608, 0.792, 7.523], [0.862, 3.185, 7.519], [8.03, 2.126, 8.394], [5.263, 6.022, 10.444], [1.084, 0.642, 11.121], [10.22, 6.77, 10.651], [9.959, 5.845, 7.561], [2.048, 3.235, 6.419], [8.674, 6.498, 11.147], [10.395, 0.1, 7.956], [6.374, 6.73, 9.419], [1.39, 3.783, 8.946], [3.802, 5.15, 5.787], [4.541, 9.636, 9.734], [4.34, 9.378, 12.538], [8.996, 0.065, 7.094], [1.787, 10.085, 17.948], [2.079, 1.464, 14.276], [0.916, 9.347, 7.695], [9.04, 4.631, 14.398], [6.076, 2.71, 10.056], [6.281, 5.233, 11.448], [6.688, 1.162, 6.207], [0.639, 5.875, 11.604], [2.917, 7.122, 7.303], [3.949, 5.078, 10.061], [3.594, 10.109, 20.836], [1.08, 3.618, 20.213], [6.471, 8.45, 20.643], [6.526, 0.292, 24.748], [7.315, 5.491, 17.142], [8.676, 4.346, 17.903], [8.456, 6.068, 23.108], [0.84, 8.413, 20.17], [3.775, 2.192, 17.543], [9.72, 4.028, 22.367], [7.108, 7.604, 17.075], [7.85, 1.202, 18.669], [2.911, 8.505, 19.547], [5.006, 10.05, 16.056], [0.237, 0.554, 18.666], [5.272, 8.357, 17.036], [-0.003, 2.386, 21.461], [5.054, 5.868, 23.618], [9.083, 10.111, 19.788], [5.37, 2.475, 21.836], [0.484, 1.432, 14.461], [3.367, 9.46, 23.576], [5.504, 10.133, 20.122], [10.139, 5.996, 21.808], [7.393, 7.646, 22.402], [1.006, 0.756, 20.537], [4.257, 9.723, 18.446], [9.085, 0.652, 17.285], [6.439, 4.87, 24.592], [6.626, 2.454, 17.469], [0.159, 7.569, 22.872], [5.286, 9.911, 23.558], [3.397, 0.402, 16.986], [5.449, 4.926, 17.928], [7.2, 2.735, 22.658], [5.986, 6.19, 21.877], [3.762, 2.425, 20.579], [3.346, 7.515, 21.205], [1.778, 2.531, 22.493], [4.24, 7.189, 15.899], [2.531, 0.603, 22.321], [5.852, 7.939, 23.728], [6.011, 3.99, 20.392], [5.468, 5.935, 19.955], [3.615, 4.827, 19.652], [6.172, 0.324, 21.941], [4.412, 4.155, 22.595], [8.931, 7.642, 20.937], [3.3, 6.6, 24.12], [2.692, 4.117, 21.376], [9.717, 7.892, 18.1], [7.978, 8.237, 19.033], [8.335, 9.326, 23.019], [9.679, 0.86, 22.463], [4.483, 7.344, 18.727], [8.691, 2.455, 24.698], [-0.022, 5.894, 19.666], [1.627, 5.694, 22.086], [4.247, 1.346, 23.144], [-0.035, 4.027, 18.588], [1.021, 4.753, 17.035], [7.968, 0.984, 23.579], [0.637, 2.267, 17.541], [10.002, 9.401, 21.7], [8.093, 4.111, 23.793], [9.396, 2.262, 19.601], [6.588, 1.795, 15.345], [6.066, 1.558, 19.784], [2.25, 7.727, 22.876], [1.245, 9.658, 22.624], [4.886, 3.169, 18.895], [0.676, 3.262, 15.739], [5.379, 1.781, 11.948], [6.231, 1.892, 11.094], [2.462, 2.882, 15.0], [8.288, 4.573, 12.963], [5.053, 0.516, 13.952], [6.828, 9.882, 18.495], [6.524, 3.956, 15.811], [6.675, 9.204, 11.25], [7.376, 1.234, 11.088], [7.521, 7.59, 13.787], [7.289, 6.308, 19.173], [3.796, 7.254, 13.656], [10.266, 9.248, 15.42], [0.644, 8.612, 15.021], [8.776, 0.88, 14.988], [1.852, 7.227, 18.264], [6.571, 2.747, 16.154], [3.221, 5.707, 17.328], [6.393, 7.31, 13.868], [7.243, -0.014, 13.521]]}, "run_times": ["melt and quench of 2 cells with the learned potential PET-MAD, 64 runs (164 atoms): 2,156 to 4,932 s each on 4 vCPUs (AMD EPYC, Intel Xeon).", "r²SCAN relaxation, 125 runs (164 atoms): 141 to 1,114 s each on 16 vCPUs (AMD EPYC, Intel Xeon).", "HSE06 single point, 4 runs (164 atoms): 451 to 696 s each on 16 vCPUs (AMD EPYC)."]}